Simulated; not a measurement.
{"formula": "Sc2V3Si4", "space_group": "P4_12_12", "property": "surface energy and work function", "of": {"face": "(1 0 0)", "termination": "Si, with half a plane of Sc2V2 at 0.30 Å and Si at 1.13 Å beneath it as cut"}, "method": {"name": "r²SCAN on a slab", "program": "dft"}, "notes": ["The cut isn't flat, but goes round some atoms.", "The cut breaks 14.9 Sc–Si (2.66 to 2.86 Å), 14.9 V–Si (2.44 to 2.62 Å), 12.4 Sc–V (3.11 to 3.47 Å), 5.0 Sc–Sc (3.26 to 3.41 Å), 2.5 Si–Si (2.40 Å) and 2.5 V–V (2.83 Å) bonds per nm², for the two new faces together.", "The slab is bare and stoichiometric. A learned potential (PET-OMat) chose its cut and starting positions, from which r²SCAN relaxed it."], "caution": "Some of these results are doubtful; see the notes after them.", "values": {"surface_energy_J_per_m2": null, "work_function_eV": null}, "structure": {"cell": {"a": 6.605, "c": 12.228}, "sites": [["Sc", "8b", 0.0021, 0.3376, 0.2196], ["V", "4a", 0.1689, 0.1689, 0], ["V", "8b", 0.0084, 0.8433, 0.1236], ["Si", "8b", 0.0408, 0.294, 0.8141], ["Si", "8b", 0.1297, 0.7965, 0.9303]], "relaxed_in": "r²SCAN", "starting_structure": "a calculated one from the Materials Project", "slab": {"atoms": 72, "thickness_A": 13.2, "surface_cell": {"a": 6.6, "b": 12.23, "gamma": 90.0}}}, "ground_state": {"method": "r²SCAN", "program": "dft", "energy_above_hull_meV_per_atom": 0, "magnetic_order": "ferrimagnetic", "kind_of_order_is_decided_in_this_method": false}, "notes_on_the_results": {"notes": ["The slab, or the cell that it's set against, may not have kept the crystal's state of spins and orbitals. So its figures are unreliable, and none is given as a value.", "The remaining notes are on the crystal's structure and ground state.", "The magnetic order is undecided, since the lowest states are too close to rank with confidence. DFT often gives a metal weak moments that the real one lacks, so this one's may not be real."], "on_the_method": {"known_error": "None applies, since it gives no value."}}, "run_times": {"this_property": ["The learned potential PET-OMat, first guess at the structure, which DFT may not use (36 atoms): 11 s on 4 vCPUs (AMD EPYC).", "The learned potential PET-OMat, screening and relaxations of candidate slabs, 4 runs: from 59 s (at most 96 atoms, 1 face) to 3.1 min (at most 163 atoms, 9 faces) on 16 vCPUs (AMD EPYC), summing to 8.7 min.", "r²SCAN relaxation in a fixed cell, 4 runs (spin-polarised, cell with vacuum): from 2.6 min (36 atoms, 36 k-points, 5 steps) to 6.2 min (108 atoms, 12 k-points, 5 steps) on 16 vCPUs (AMD EPYC), summing to 18 min.", "r²SCAN single point, 8 runs (spin-polarised): from 2.1 min (36 atoms, 486 k-points) to 11 min (108 atoms, 30 k-points, cell with vacuum) on 16 vCPUs (AMD EPYC), summing to 41 min.", "Together these used 18 vCPU-hours.", "These runs were for 4 cuts of its faces together."]}}